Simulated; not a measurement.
{"formula": "CdGa4As4Se", "space_group": "R3m", "property": "surface energy and band edges", "of": {"face": "(1 1 -2 0)", "termination": "CdGa4As4Se, with CdGa4As4Se at 2.02 Å beneath it as cut"}, "method": {"name": "r²SCAN on a slab, with HSE06 for the band edges that are marked so", "program": "dft", "known_error": "In our tests on ten faces, ionisation energies were on average 0.4 eV off in HSE06 and 0.8 in r²SCAN, and up to 1.1 and 1.7 too low (MgO), and seven faces' affinities 0.3 and 0.4 eV off on average, and up to 0.9 and 1.2; the surface energy is untested."}, "notes": ["The cut breaks 6.8 Ga–As (2.46 to 2.47 Å) and 1.7 Cd–Se (2.64 Å) bonds per nm², for the two new faces together.", "The slab is bare and stoichiometric. A learned potential (PET-OMat) chose its cut and starting positions, from which r²SCAN relaxed it, with its middle held. A reconstruction may have been missed."], "values": {"surface_energy_J_per_m2": 0.6, "ionisation_energy_eV": 5.19, "electron_affinity_eV": 4.44, "ionisation_energy_hse06_eV": 5.37, "electron_affinity_hse06_eV": 4.25, "gap_at_face_eV": 0.75, "tensile_surface_stress_averaged_over_directions_N_per_m": 0.7, "outer_atoms_move_out_from_slab_middle_A": {"Cd": -0.2, "Ga": {"least": -0.54, "greatest": -0.43}, "As": 0.18, "Se": 0.47}}, "structure": {"cell": {"a": 4.042, "c": 50.452}, "sites": [["Cd", "3a", 0, 0, 0], ["Ga", "3a", 0, 0, 0.1964], ["Ga", "3a", 0, 0, 0.4004], ["Ga", "3a", 0, 0, 0.5941], ["Ga", "3a", 0, 0, 0.7984], ["As", "3a", 0, 0, 0.0513], ["As", "3a", 0, 0, 0.2453], ["As", "3a", 0, 0, 0.4493], ["As", "3a", 0, 0, 0.8473], ["Se", "3a", 0, 0, 0.6422]], "relaxed_in": "r²SCAN", "starting_structure": "a calculated one from the Materials Project", "slab": {"atoms": 90, "thickness_A": 18.2, "surface_cell": {"a": 7.0, "b": 16.98, "gamma": 82.1}}}, "ground_state": {"method": "r²SCAN", "program": "dft", "energy_above_hull_meV_per_atom": 24, "magnetic_order": "none"}, "notes_on_the_results": {"notes": ["The remaining notes are on the crystal's structure and ground state.", "At its size, the gap in r²SCAN is typically 20 to 40% too narrow, by our tests, and can be under half the real one."]}, "run_times": {"this_property": ["The learned potential PET-OMat, first guess at the structure, which DFT may not use (10 atoms): 10 s on 4 vCPUs (Intel Xeon).", "The learned potential PET-OMat, screening and relaxations of candidate slabs, 5 runs (at most 128 atoms): from 37 s (1 face) to 5.0 min (14 faces) on 16 vCPUs (AMD EPYC), summing to 9.4 min.", "r²SCAN relaxation in a fixed cell, 5 runs (cell with vacuum): from 2.5 min (60 atoms, 8 k-points, 4 steps) to 10 min (120 atoms, 6 k-points, 8 steps) on 16 vCPUs (Intel Xeon), summing to 27 min.", "r²SCAN relaxation in a fixed cell (60 atoms, 6 k-points, cell with vacuum, 4 steps): 3.9 min on 4 vCPUs (Intel Xeon 6975P-C).", "r²SCAN single point, 8 runs: from 51 s (10 atoms, 136 k-points) to 11 min (90 atoms, 7 k-points, cell with vacuum) on 4 vCPUs, summing to 33 min.", "r²SCAN single point, 22 runs: from 14 s (60 atoms, 3 k-points, cell with vacuum) to 14 min (100 atoms, 28 k-points, cell with vacuum) on 16 vCPUs, summing to 70 min.", "r²SCAN single point with band energies, 3 runs (cell with vacuum): from 5.2 min (90 atoms, 7 k-points, bands at 15 k-points) to 7.9 min (90 atoms, 8 k-points, bands at 17 k-points) on 16 vCPUs, summing to 19 min.", "r²SCAN single point with band energies (10 atoms, 100 k-points, bands at 1 k-point): 29 s on 4 vCPUs (AMD EPYC 7R43).", "HSE06 single point with band energies (10 atoms, 100 k-points, bands at 1 k-point): 25 s on 16 vCPUs (AMD EPYC).", "HSE06 single point, 3 runs (cell with vacuum): from 2.3 min (60 atoms, 3 k-points) to 5.4 min (60 atoms, 4 k-points) on 16 vCPUs, summing to 12 min.", "Together these used 39 vCPU-hours.", "These runs were for 8 cuts of its faces together."]}}